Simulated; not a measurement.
{"formula": "CuGaTeS", "space_group": "Cc", "property": "point defect", "of": {"defect": "Si on Ga's site"}, "method": {"name": "DD-RSH-CAM supercell at one k-point, with the atoms held where r²SCAN left them after a search in PBEsol, and corrected for its size", "program": "VASP 6.6.1, with our DFT code for the band gap and the permittivities, and pydefect 0.10.1 for the correction", "known_error": "Seventeen donors' levels were 0.19 eV from measured ones on average, but the six deeper than 0.1 eV were 0.4 off and the worst 1.7."}, "notes": ["Charges from +1 to −1 were calculated, in a supercell of 48 atoms whose images lie 10.6 Å apart. There, at one mean-value k-point, away from Γ, VASP relaxed eleven defect structures with PBEsol, and then, with r²SCAN, the best at each charge that the defect held. A relaxation stops, often at its first step in the second functional, once it is predicted to gain under 4 meV more in the first or 8 meV in the second, and that gain is counted. One that runs out of steps may have up to 50 meV left. The size correction (after Kumagai and Oba) uses a static permittivity of 11.8 to 12.9 by axis.", "Only the nearest neighbours are listed, so longer bonds may be left out.", "The remaining notes are on the crystal's structure and ground state.", "r²SCAN puts Cu's and Ag's filled d levels too high, so such a compound's gap is typically 0.6 to 1.1 eV too narrow, and can close."], "structure": {"cell": {"a": 8.021, "b": 8.025, "c": 6.854, "beta": 124.91}, "sites": [["Cu", "4a", 0, 0.1517, 0], ["Ga", "4a", 0.0433, 0.3916, 0.4996], ["Te", "4a", 0.1456, 0.1189, 0.7502], ["S", "4a", 0.1524, 0.3752, 0.2495]], "relaxed_in": "r²SCAN", "starting_structure": "a calculated one from the Open Quantum Materials Database"}, "values": {"host_band_gap_eV": 1.99, "stable_charges": [1, -1], "further_charges_may_be_stable": true, "transition_levels": [{"charges": "+1/-1", "above_valence_band_eV": 1.72, "below_conduction_band_eV": 0.27}]}, "ground_state": {"method": "r²SCAN", "program": "our DFT code", "energy_above_hull_meV_per_atom": 40, "magnetic_order": "none"}, "notes_on_the_results": {"notes": ["VASP then ran DD-RSH-CAM on three of the defect's structures and on the perfect cell, with the atoms held. Those are the states that were stable in r²SCAN or might become so, and the hybrid hasn't tested any other charge. The valence-band top is the perfect cell's highest level, moved by r²SCAN's step from its k-point to the true top, and the gap of 2.0 eV is DD-RSH-CAM's by our DFT code. These values leave out spin–orbit coupling, which narrows the ground state's gap by 0.03 eV. DD-RSH-CAM's share of exact exchange falls from 100% at short range to 10% at long range, which is the inverse of the crystal's electronic permittivity, and is half way between at 0.4 Å. In our tests DD-RSH-CAM gives Cu₂O its measured gap, but makes those of CuCl, CuBr and CuI 0.5 to 0.8 eV too wide.", "As the Fermi level rises through the gap, the defect's charge goes from +1 to −1. (+1/−1) lies 1.72 eV above the valence-band top and 0.27 eV below the conduction-band bottom. It takes more than one electron at once, but there the charge 0 lies 0.07 eV higher, so near that a negative U isn't shown.", "Counting from the valence-band top, the study from r²SCAN's energies, in HSE06's gap of 1.6 eV, has (+1/0) at 1.44 eV; (0/−1) at 1.45 eV. That puts (+1/0) 0.19 eV and (0/−1) 0.17 eV below HSE06's conduction-band bottom.", "At a charge of +1, it has 2 S at 2.21 Å and 2 Te at 2.55 Å, where Ga had 2 S at 2.34 Å and 2 Te at 2.61 Å. At a charge of −1, it has 2 S at 2.42 to 2.59 Å and 2 Te at 2.78 to 2.81 Å, where Ga had 2 S at 2.34 Å and 2 Te at 2.61 Å, and lies 0.5 Å off the site."]}, "run_times": {"this_property": ["Our DFT code, r²SCAN DFPT permittivity and Born charges with their ground state (8 atoms, 128 k-points, further k-points of its own for the field's response): 2.3 min on 16 vCPUs (AMD EPYC).", "Our DFT code, RPA@r²SCAN dielectric matrix at one q-point with its ground state (8 atoms, 4 k-points, 755 empty bands, 150 eV screening cutoff): 24 s on 16 vCPUs (AMD EPYC).", "Our DFT code, DD-RSH-CAM single point (8 atoms, 80 k-points): 91 s on 16 vCPUs (AMD EPYC).", "Our DFT code, DD-RSH-CAM's screened stand-in single point with band energies (8 atoms, 80 k-points, bands at 4 k-points): 1.9 min on 16 vCPUs (Intel Xeon).", "Our DFT code, r²SCAN single point (8 atoms, 60 k-points): 13 s on 4 vCPUs (AMD EPYC).", "Our DFT code, HSE06 single point with band energies (8 atoms, 80 k-points, bands at 4 k-points): 2.7 min on 16 vCPUs (AMD EPYC).", "Our DFT code, r²SCAN single point with band energies (8 atoms, 5×5×5 k-mesh, bands at 4 k-points): 18 s on 4 vCPUs (AMD EPYC).", "Our DFT code, r²SCAN DFPT Γ-point phonons, permittivity and Born charges with their ground state (8 atoms, 128 k-points, further k-points of its own for the field's response): 3.0 min on 16 vCPUs (AMD EPYC).", "pydefect, finite-size charge corrections, 20 runs: 2 to 4 s each on 4 vCPUs, summing to 50 s.", "Its runs, timed or not, include those on the perfect crystal, and the semilocal search for the defect's structures."]}}